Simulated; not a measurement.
{"material": "H-WSTe (S–W–Te from the bottom) on MoSe₂, antiparallel", "series": ["One layer on MoSe₂, antiparallel, on a common lattice: the upper layer changes", "H-WSTe (S–W–Te from the bottom) on one layer, antiparallel, on a common lattice: the lower layer changes"], "method": "Plane-wave PAW DFT in VASP, with static nuclei and a dipole correction, for a free-standing stack. It's relaxed in r²SCAN+rVV10 at 380 eV and 12×12 k-points, and again in each of rev-vdW-DF2, optB86b-vdW and LDA, on that method's own lattice. The layers are strained to one lattice, at which their tensions cancel, so there is no moiré. HSE06-D3(BJ) gives single points on the r²SCAN+rVV10 structures, at 350 eV and 9×9 k-points. The RPA is a single point on PBEsol's orbitals at the r²SCAN+rVV10 structures, at 350 eV and 6×6 k-points in a cell 21 Å high, extrapolated from a response of up to 150 eV, without its long-wave term. Levels are generalised Kohn–Sham ones, on the mesh and the lines of symmetry, or for HSE06 on its mesh and at the main method's edges and valleys. Spin–orbit coupling is left out unless it's named, and starts with spin were tried in r²SCAN+rVV10. Each layer's type of structure is assumed, and it may never have been made in that form. The whole upper layer is shifted along the cell's long diagonal, and at each shift only its mean place in the plane is held. Each stacking keeps its symmetry, which in the hollows is threefold. Barriers and stresses are read from a Fourier series through those energies and slopes. Real bilayers switch by moving their walls, so the barrier gives no coercive field. The FFT grids are set by hand, so that compared runs share them, and VASP warns wherever one is under its accurate size.", "definitions": "In the eclipsed stacking the facing anions lie over each other, and the hollow ones are a third and two thirds of the cell's long diagonal from it. A stacking's letters are its planes' sites from the bottom, with capitals for the anions and a space between layers. Two layers are parallel if the sites run the same way from the first plane of each to its second. The binding energy is against the layers alone on the same lattice, per area of one interface, and a spacing is between the facing planes of atoms. The potential's step is the electrostatic potential in the vacuum above less that below, and so is positive where the dipole points up. An electron's vacuum level is that much higher below than above. The polarisation is the dipole per area, which is ε₀ times the step. The moved electrons are those that cross the middle of a gap as the layers are put together.", "known_errors": ["Against measurements, r²SCAN+rVV10's mean absolute error, as a share of their mean, is 16% for the steps of BN's and four dichalcogenides' parallel stacks of 2 to 6 layers (chiefly Wang et al., arXiv:2108.07659, and Cao et al., arXiv:2407.20303; 14 values, mostly too low; 18% in changes between like cases, with 13 of 16 the right way; mark met); 2.8% for a BN bilayer's steps up to 1.7 GPa (arXiv:2609.30491; 5 values, mostly too high; 13% in changes between like cases, with 10 of 10 the right way; mark met); 6% for the splittings at K between the layers of WSe₂ (2 values; 36% in changes between like cases, with 1 of 1 the right way; mark met); 7% for bilayers' shear modes (10 values, mostly too low; 29% in changes between like cases, with 4 of 4 the right way; mark met); 6% for their breathing modes (7 values, mostly too low; 48% in changes between like cases, with 5 of 5 the right way; mark met); 51% for a shear wall's width in WS₂ (Weston et al., arXiv:1911.12664, who don't define it; 1 value, too high; mark missed); 0.3% for hexagonal layers' lattice constants, against their bulk crystals' (11 values, mostly too high; 2.2% in changes between like cases, with 53 of 53 the right way; mark met); 1.6% for the distances between layers' middles, against their bulk crystals' (13 values, mostly too high; 3.4% in changes between like cases, with 67 of 67 the right way; mark met). The marks are our own, and were set beforehand.", "Barriers and binding energies weren't checked against measurements. In an early sample of these bilayers, the bridge's energy differs from the RPA's by 6% (40 cases, and 30% at worst) in r²SCAN+rVV10, and by 77% (40 cases, mostly above, and 124% at worst) in HSE06-D3(BJ). Neither the RPA nor HSE06-D3(BJ) has its own spacings, on which that energy depends steeply.", "The LDA has no long-range dispersion. Its binding energies in an early sample of bilayers differ from r²SCAN+rVV10's by 34% (144 cases, mostly below, and 50% at worst).", "In an early sample, Quantum ESPRESSO differs from VASP by 7% (47 cases, mostly below, and at worst −9.9 against +1.9 mV) in the step, and 11% (56 cases, mostly below, and 18% at worst) in the bridge's energy. Each such percentage is the sum of the differences' sizes over the sum of the values'. A later case can differ by more than the sample's worst.", "A Janus layer's own step differs between the codes through Quantum ESPRESSO's potentials, which were made for PBE. In one MoSSe layer its step is 11% under VASP's with PseudoDojo's and 5% over with SG15's, while harder potentials move VASP's by under 2%.", "Band edges and gaps weren't checked against measurements. These methods' gaps, HSE06's included, are usually under a free layer's quasiparticle gap."], "layers_from_the_bottom": [{"layer": "MoSe₂", "structure": "trigonal prismatic (H)", "r²SCAN+rVV10": {"own_lattice_constant_A": 3.302, "strain_percent": 0.72, "size_of_its_own_step_V": 0.0}}, {"layer": "H-WSTe (S–W–Te from the bottom)", "structure": "trigonal prismatic (H)", "r²SCAN+rVV10": {"own_lattice_constant_A": 3.35, "strain_percent": -0.72, "size_of_its_own_step_V": 1.475}}], "symmetry": "The two hollow stackings aren't related by symmetry, so they can differ in energy, and their dipoles needn't be opposite.", "lattice_constant_A": {"r²SCAN+rVV10": 3.326, "rev-vdW-DF2": 3.32, "optB86b-vdW": 3.317, "LDA": 3.272}, "binding_energy_in_the_lower_hollow_meV_per_A2": {"r²SCAN+rVV10": 21.64, "LDA": 13.17}, "stackings": {"first hollow": {"sites": "AbA BaB", "spacing_A": {"r²SCAN+rVV10": 3.177, "rev-vdW-DF2": 3.1, "optB86b-vdW": 3.108, "LDA": 2.987}, "potential's_step_mV": {"r²SCAN+rVV10": 1443.4, "rev-vdW-DF2": 1381.3, "optB86b-vdW": 1384.8, "LDA": 1352.6, "HSE06-D3(BJ)": 1500.6}, "upward_force_left_on_the_upper_layer_eV_per_A_per_cell": {"HSE06-D3(BJ)": -0.147}, "electrons_moved_up_1e12_per_cm2": {"r²SCAN+rVV10": [1.03]}, "shear_mode_of_rigid_layers_per_cm": {"r²SCAN+rVV10": 15.0, "rev-vdW-DF2": 15.5, "optB86b-vdW": 15.4, "LDA": 17.1}, "breathing_mode_of_rigid_layers_per_cm": {"r²SCAN+rVV10": 28.5, "rev-vdW-DF2": 29.3, "optB86b-vdW": 29.0, "LDA": 30.5}, "gap_eV": {"r²SCAN+rVV10": 0.804, "rev-vdW-DF2": 0.638, "rev-vdW-DF2 with spin–orbit coupling": 0.544, "optB86b-vdW": 0.655, "LDA": 0.55, "HSE06": 1.159}, "valence_and_conduction_edges_against_the_vacuum_above_eV": {"r²SCAN+rVV10": [-3.867, -3.063], "rev-vdW-DF2": [-3.918, -3.28], "rev-vdW-DF2 with spin–orbit coupling": [-3.898, -3.354], "optB86b-vdW": [-3.881, -3.226], "LDA": [-3.867, -3.317], "HSE06": [-4.021, -2.862]}, "their_places": {"r²SCAN+rVV10": ["Γ, with 54% and 46% on the layers from the bottom", "0.56 of the way from Γ to K, with 5% and 95% on the layers from the bottom"], "rev-vdW-DF2 with spin–orbit coupling": ["Γ, with 53% and 47% on the layers from the bottom", "0.56 of the way from Γ to K, with 6% and 94% on the layers from the bottom"], "HSE06": ["Γ, with 54% and 46% on the layers from the bottom", "0.56 of the way from Γ to K, with 4% and 96% on the layers from the bottom"]}}, "second hollow": {"sites": "AbA CbC", "energy_over_the_first_hollow_meV_per_cell": {"r²SCAN+rVV10": 11.12, "optB86b-vdW": 10.22, "LDA": 17.74, "HSE06-D3(BJ)": 9.52, "RPA@PBEsol": 11.49}, "spacing_A": {"r²SCAN+rVV10": 3.183, "rev-vdW-DF2": 3.087, "optB86b-vdW": 3.107, "LDA": 2.979}, "potential's_step_mV": {"r²SCAN+rVV10": 1414.5, "rev-vdW-DF2": 1346.2, "optB86b-vdW": 1351.1, "LDA": 1309.6, "HSE06-D3(BJ)": 1476.3}, "upward_force_left_on_the_upper_layer_eV_per_A_per_cell": {"HSE06-D3(BJ)": -0.141}, "electrons_moved_up_1e12_per_cm2": {"r²SCAN+rVV10": [1.98]}, "shear_mode_of_rigid_layers_per_cm": {"r²SCAN+rVV10": 13.4, "rev-vdW-DF2": 14.4, "optB86b-vdW": 14.0, "LDA": 15.1}, "breathing_mode_of_rigid_layers_per_cm": {"r²SCAN+rVV10": 25.4, "rev-vdW-DF2": 26.0, "optB86b-vdW": 25.6, "LDA": 25.0}, "gap_eV": {"r²SCAN+rVV10": 0.8, "rev-vdW-DF2": 0.62, "rev-vdW-DF2 with spin–orbit coupling": 0.532, "optB86b-vdW": 0.646, "LDA": 0.526, "HSE06": 1.152}, "valence_and_conduction_edges_against_the_vacuum_above_eV": {"r²SCAN+rVV10": [-3.861, -3.061], "rev-vdW-DF2": [-3.899, -3.28], "rev-vdW-DF2 with spin–orbit coupling": [-3.88, -3.348], "optB86b-vdW": [-3.871, -3.225], "LDA": [-3.845, -3.32], "HSE06": [-4.011, -2.86]}, "their_places": {"r²SCAN+rVV10": ["Γ, with 53% and 47% on the layers from the bottom", "0.56 of the way from Γ to K, with 5% and 95% on the layers from the bottom"], "rev-vdW-DF2 with spin–orbit coupling": ["Γ, with 51% and 49% on the layers from the bottom", "0.56 of the way from Γ to K, with 6% and 94% on the layers from the bottom"], "HSE06": ["Γ, with 52% and 48% on the layers from the bottom", "0.56 of the way from Γ to K, with 4% and 96% on the layers from the bottom"]}}, "bridge": {"sites": "midway between the hollows", "energy_over_the_first_hollow_meV_per_cell": {"r²SCAN+rVV10": 18.93, "LDA": 24.19, "HSE06-D3(BJ)": 28.18, "RPA@PBEsol": 17.11}, "spacing_A": {"r²SCAN+rVV10": 3.268, "LDA": 3.105}, "potential's_step_mV": {"r²SCAN+rVV10": 1428.7, "LDA": 1331.6, "HSE06-D3(BJ)": 1488.8}, "upward_force_left_on_the_upper_layer_eV_per_A_per_cell": {"HSE06-D3(BJ)": -0.134}}, "eclipsed": {"sites": "AbA AcA", "energy_over_the_first_hollow_meV_per_cell": {"r²SCAN+rVV10": 73.32, "optB86b-vdW": 72.29, "LDA": 71.27, "HSE06-D3(BJ)": 128.52}, "spacing_A": {"r²SCAN+rVV10": 3.742, "rev-vdW-DF2": 3.657, "optB86b-vdW": 3.664, "LDA": 3.649}, "potential's_step_mV": {"r²SCAN+rVV10": 1433.8, "rev-vdW-DF2": 1371.7, "optB86b-vdW": 1377.3, "LDA": 1343.3, "HSE06-D3(BJ)": 1494.7}, "upward_force_left_on_the_upper_layer_eV_per_A_per_cell": {"HSE06-D3(BJ)": -0.112}}}, "sliding_between_the_hollows": {"change_in_the_step_from_the_first_to_the_second_mV": {"r²SCAN+rVV10": -28.9, "rev-vdW-DF2": -35.1, "optB86b-vdW": -33.8, "LDA": -43.0, "HSE06-D3(BJ)": -24.3}, "half_the_change_in_polarisation_pC_per_m": {"r²SCAN+rVV10": 0.128, "rev-vdW-DF2": 0.155, "optB86b-vdW": 0.149, "LDA": 0.19, "HSE06-D3(BJ)": 0.108}, "methods_agree_on_that_change's_sign": "yes", "methods_agree_on_the_lower_hollow": "yes", "barrier_from_the_lower_hollow_meV_per_cell": {"r²SCAN+rVV10": 19.66, "LDA": 26.01}, "barrier_from_the_lower_hollow_meV_per_A2": {"r²SCAN+rVV10": 2.052, "LDA": 2.806}, "barrier_from_the_higher_hollow_meV_per_cell": {"r²SCAN+rVV10": 8.54, "LDA": 8.27}, "largest_shear_stress_out_of_the_lower_hollow_MPa": {"r²SCAN+rVV10": 466.0, "optB86b-vdW": 470.0, "LDA": 607.0}}, "r²SCAN+rVV10_along_the_long_diagonal": {"shift_from_the_eclipsed_stacking_A": [0.0, 0.96, 1.92, 2.4, 2.88, 3.36, 3.84, 4.801], "energy_meV_per_cell": [73.32, 45.89, 0.0, 9.14, 18.93, 17.08, 11.12, 48.73], "spacing_A": [3.742, 3.498, 3.177, 3.221, 3.268, 3.235, 3.183, 3.512], "potential's_step_mV": [1433.8, 1432.6, 1443.4, 1438.4, 1428.7, 1419.1, 1414.5, 1427.3]}, "r²SCAN+rVV10_structure_in_the_first_hollow": {"cell_A": [[2.8804, -1.663, 0.0], [2.8804, 1.663, 0.0], [0.0, 0.0, 24.0]], "fractional_positions": {"Se": "0.0000 0.0000 0.2943; 0.0000 0.0000 0.4320", "Mo": "0.3333 0.3333 0.3631", "S": "0.3333 0.3333 0.5644", "W": "0.0000 0.0000 0.6264", "Te": "0.3333 0.3333 0.7057"}}, "run_times": ["r²SCAN+rVV10 relaxation in VASP, 13 runs (3 to 6 atoms): 35 to 289 s each on 8 vCPUs (AMD EPYC).", "r²SCAN+rVV10 relaxation in VASP, 8 runs (3 to 6 atoms): 89 to 626 s each on 16 vCPUs (AMD EPYC).", "r²SCAN+rVV10 single point and bands in VASP, 2 runs (6 atoms): 103 to 153 s each on 16 vCPUs (AMD EPYC).", "r²SCAN+rVV10 single points in VASP, 3 runs (6 atoms): 131 to 468 s each on 8 vCPUs (AMD EPYC, Intel Xeon).", "rev-vdW-DF2 relaxation in VASP, 18 runs (3 to 6 atoms): 30 to 242 s each on 8 vCPUs (AMD EPYC, Intel Xeon).", "rev-vdW-DF2 single point and bands in VASP, 2 runs (6 atoms): 152 to 153 s each on 8 vCPUs (AMD EPYC).", "rev-vdW-DF2 single point and bands with spin–orbit coupling in VASP, 2 runs (6 atoms): 287 to 292 s each on 16 vCPUs (AMD EPYC).", "rev-vdW-DF2 single points in VASP, 2 runs (6 atoms): 212 to 216 s each on 8 vCPUs (Intel Xeon).", "optB86b-vdW relaxation in VASP, 18 runs (3 to 6 atoms): 21 to 293 s each on 8 vCPUs (AMD EPYC, Intel Xeon).", "optB86b-vdW single point and bands in VASP, 2 runs (6 atoms): 101 to 126 s each on 8 vCPUs (AMD EPYC).", "optB86b-vdW single points in VASP, 2 runs (6 atoms): 174 to 175 s each on 8 vCPUs (AMD EPYC).", "LDA relaxation in VASP, 18 runs (3 to 6 atoms): 11 to 346 s each on 8 vCPUs (AMD EPYC, Intel Xeon).", "LDA single point and bands in VASP, 2 runs (6 atoms): 68 to 120 s each on 8 vCPUs (AMD EPYC, Intel Xeon).", "LDA single points in VASP, 2 runs (6 atoms): 163 to 258 s each on 8 vCPUs (AMD EPYC, Intel Xeon).", "HSE06-D3(BJ) single point in VASP, 4 runs (6 atoms): 1,033 to 2,388 s each on 32 vCPUs (AMD EPYC).", "r²SCAN+rVV10 single points with spin in VASP, 2 runs (6 atoms): 346 to 461 s each on 8 vCPUs (AMD EPYC).", "r²SCAN+rVV10 single points of the layers, together and alone, in VASP, 2 runs (6 atoms): 150 to 306 s each on 8 vCPUs (AMD EPYC).", "RPA single point on PBEsol's orbitals in VASP, 3 runs (6 atoms): 1,811 to 3,181 s each on 32 vCPUs (AMD EPYC, Intel Xeon)."]}